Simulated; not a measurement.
{"formula": "CeHf3O8", "space_group": "P-1", "property": "Seebeck coefficient against doping and temperature", "of": {"carriers": "electrons"}, "method": {"name": "Boltzmann equation at a constant relaxation time, on HSE06's bands with spin–orbit coupling, as our own script fitted them to its levels and r²SCAN's", "program": "The DFT code and BoltzTraP2 26.3.1", "known_error": "In our only tests with gaps over 1 eV in r²SCAN, on three oxides and TiCoSb, whose gaps reach 2.2 eV, it fell short of all 14 measured coefficients, typically by a third. Our checks add no k-points between the lines that a note describes, so a value can occasionally be off by several times what they show, above all where many bands cross near an edge, as in a supercell."}, "notes": ["Each mass is that of one parabolic band with as many electrons and the same conductivity or Seebeck coefficient.", "The values without an axis are for grains of all orientations side by side. In so low a symmetry the axes are the conductivity's principal ones, which are found anew at each doping and temperature.", "While one sign of carrier conducts, the coefficient depends on how the relaxation time changes with energy, and not on its length. The second set of values has scattering in proportion to the density of states, which in doped crystals missed measurements by more, nearly always falling short, and sometimes had the wrong sign.", "Doping only moves the Fermi level in the static crystal's bands, which is crude at 10²¹ per cm³. Phonon drag and polarons are left out, and whether the crystal can be so doped or so heated isn't calculated.", "The remaining notes are on the crystal's structure and ground state.", "The gap in r²SCAN is typically 20 to 30% too narrow, by our tests."], "caution": "Some of these results are doubtful; see the notes after them.", "values": {"net_doping_per_cm3": [1e+18, 1e+19, 1e+20, 1e+21], "seebeck_coefficient_microvolt_per_K": {"300 K": [-851, -653, -454, -255], "600 K": [-892, -694, -495, -296], "900 K": [-914, -715, -517, -318]}, "seebeck_coefficient_with_scattering_by_density_of_states_microvolt_per_K": {"300 K": [-866, -668, -469, -272], "600 K": [-901, -703, -504, -305], "900 K": [-918, -720, -522, -322]}, "seebeck_coefficient_by_axis_microvolt_per_K": {"best conducting": {"300 K": [-842, -644, -445, -245], "600 K": [-883, -685, -486, -287], "900 K": [-907, -709, -510, -311]}, "second": {"300 K": [-860, -662, -464, -265], "600 K": [-895, -696, -498, -298], "900 K": [-913, -714, -516, -316]}, "third": {"300 K": [-866, -668, -469, -271], "600 K": [-917, -719, -520, -321], "900 K": [-936, -738, -540, -340]}}, "conductivity_over_relaxation_time_1e18_per_ohm_m_s": {"300 K": [0.00012, 0.0012, 0.012, 0.11], "600 K": [6.9e-05, 0.00069, 0.0069, 0.067], "900 K": [5e-05, 0.0005, 0.005, 0.049]}, "conductivity_over_relaxation_time_by_axis_1e18_per_ohm_m_s": {"best conducting": {"300 K": [0.0002, 0.002, 0.02, 0.18], "600 K": [0.00011, 0.0011, 0.011, 0.1], "900 K": [7.4e-05, 0.00074, 0.0073, 0.071]}, "second": {"300 K": [0.00012, 0.0012, 0.012, 0.11], "600 K": [7.2e-05, 0.00072, 0.0072, 0.07], "900 K": [5.2e-05, 0.00052, 0.0052, 0.051]}, "third": {"300 K": [4.4e-05, 0.00044, 0.0044, 0.042], "600 K": [3e-05, 0.0003, 0.003, 0.03], "900 K": [2.5e-05, 0.00025, 0.0025, 0.024]}}, "fermi_level_above_the_conduction_band_bottom_eV": {"300 K": [-0.23, -0.17, -0.11, -0.05], "600 K": [-0.48, -0.36, -0.25, -0.12], "900 K": [-0.75, -0.57, -0.39, -0.21]}, "conductivity_mass_in_electron_masses": {"300 K": [240, 240, 240, 250], "600 K": [410, 410, 410, 420], "900 K": [560, 560, 560, 580]}, "seebeck_mass_in_electron_masses": {"300 K": [16, 16, 16, 15], "600 K": [11, 11, 11, 11], "900 K": [8.6, 8.6, 8.6, 8.4]}, "highest_power_factor_over_relaxation_time_1e10_W_per_m_K2_s": {"300 K": 0.73, "600 K": 0.59, "900 K": 0.49}, "doping_at_that_power_factor_per_cm3": {"300 K": 1e+21, "600 K": 1e+21, "900 K": 1e+21}, "seebeck_coefficient_at_that_power_factor_microvolt_per_K": {"300 K": -255, "600 K": -296, "900 K": -318}, "gap_of_these_bands_eV": 3.82}, "structure": {"cell": {"a": 5.239, "b": 5.429, "c": 10.404, "alpha": 89.47, "beta": 88.98, "gamma": 82.34}, "sites": [["Ce", "2i", 0.2369, 0.2131, 0.2633], ["Hf", "2i", 0.2225, 0.7101, 0.4822], ["Hf", "2i", 0.2289, 0.2222, 0.7698], ["Hf", "2i", 0.2333, 0.7095, 0.9865], ["O", "2i", 0.0119, 0.4838, 0.1216], ["O", "2i", 0.0455, 0.9601, 0.1212], ["O", "2i", 0.0505, 0.465, 0.6238], ["O", "2i", 0.065, 0.9808, 0.6203], ["O", "2i", 0.4281, 0.9067, 0.8629], ["O", "2i", 0.4434, 0.8539, 0.3464], ["O", "2i", 0.4483, 0.3687, 0.4094], ["O", "2i", 0.4683, 0.3985, 0.8906]], "relaxed_in": "r²SCAN", "starting_structure": "an ordered model of a disordered alloy, made by putting other elements into a structure from the Materials Project or the Crystallography Open Database and relaxing it with the learned potential PET-OMat"}, "ground_state": {"method": "r²SCAN", "program": "dft", "energy_above_hull_meV_per_atom": 62, "magnetic_order": "none"}, "notes_on_the_results": {"notes": ["The electrons are so heavy that they may hop rather than move in bands, which the calculation assumes.", "The bands are r²SCAN's, corrected by a fit to HSE06's own levels at 40 k-points. Near the edges the fit misses a point that is left out of it by about 4 meV, on average.", "The bands have a gap of 3.82 eV, against a gap of 2.30 eV in r²SCAN with spin–orbit coupling. HSE06 places f bands only roughly, so these results would be unreliable if the narrow f bands of Ce lay near a band edge, which this calculation doesn't tell.", "Within 0.3 eV of their bottom, the conduction bands have minima at the zone-boundary point k = (0.5, 0.5, 0) (one valley), at the zone-boundary point k = (0.5, 0.5, 0.5) (one valley, 0.01 eV higher), at the zone-boundary point k = (0.5, 0, 0) (one valley, 0.05 eV higher), at the zone-boundary point k = (0.5, 0, 0.5) (one valley, 0.07 eV higher) and further off at other points. Here k is in the reciprocal axes of the conventional cell. Valleys with a barrier of under 15 meV between them count as one. Where two bands cross, the interpolation can make the crossing look like a valley.", "The electrons are so heavy that their band is probably the f band of Ce, so these values are unreliable.", "The sums count the calculated bands' states within 1.2 eV of the band edges, with BoltzTraP2's limit on the Fermi function's argument (fd._FD_XMAX) set to 60. For the second set, our script finds the mean squared velocity at each energy in bins of 0.005 meV, on up to eight randomly shifted k-meshes.", "BoltzTraP2 interpolated the bands from 693 k-points that symmetry leaves distinct, and misses further points near the edges by about 2 meV. The crystal's lattice planes lie up to 10.4 Å apart, so each k-point near a band edge was put on a line of 12 across the zone, at right angles to those planes. As a check, the sums were repeated with lines of half as many, and with a Fourier series that is smoother from one line to the next, each time with other random shifts. That changes the given tables of Seebeck coefficients and conductivities by 2% or less, with a coefficient's size taken as at least 86 μV/K and at most 500.", "The highest power factor is sought among the dopings of 10¹⁷ to 10²¹ per cm³ that give the coefficient the carriers' own sign, and leave the Fermi level within 0.5 eV of the gap. At 300, 600 and 900 K it is still rising at one of those limits."]}, "run_times": {"this_property": ["r²SCAN+SOC single point with band energies, 18 runs (24 atoms, 40 k-points): from 99 s (bands at 7 k-points) to 17 min (bands at 55 k-points) on 16 vCPUs, summing to 2.0 h.", "Gaussian-process model of a hybrid's correction to the bands, 3 runs: 1 to 4 s each on 4 vCPUs, summing to 7 s.", "HSE06+SOC single point with band energies, 5 runs (24 atoms, 18 k-points, bands at 6 k-points, light settings): 11 to 13 min each on 32 vCPUs (AMD EPYC), summing to 57 min.", "BoltzTraP2, band interpolation and Boltzmann transport, 3 runs (24 atoms, 28 bands): from 32 s (363 irreducible k-points) to 34 s (693 irreducible k-points) on 4 vCPUs (Intel Xeon), summing to 99 s.", "BoltzTraP2, band interpolation and search for valleys (24 atoms, 28 bands, 196 irreducible k-points): 6 s on 4 vCPUs (Intel Xeon).", "Together these used 63 vCPU-hours."]}}